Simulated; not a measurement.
{"property": "core-level binding energies and their shifts (XPS)", "surface": "β-Si₃N₄(0001) with 6.0 NH₂ and 6.0 NH per nm²", "species": "W(CO)6 (hexacarbonyltungsten), after a reaction on the surface. It has become C6H2NO6W (with NH2 from the slab, bonded to the surface's Si). Within the slab 1 Si–N bond opened.", "structure_from": "r²SCAN+rVV10 in our DFT code relaxed it, after a search with a learned potential. That search was for the whole adsorbate and met this product on the way, so other products may lie lower, and the barrier to it wasn't calculated. In that functional it lies at -0.48 eV from the clean slab and the free adsorbate.", "series": ["Core levels of the products of the adsorption of the metal carbonyls on β-Si₃N₄(0001) with 6.0 NH₂ and 6.0 NH per nm², changing the metal", "Core levels of the products of the adsorption of compounds of W on β-Si₃N₄(0001) with 6.0 NH₂ and 6.0 NH per nm², changing the ligands", "Core levels of the products of the adsorption of W(CO)6 on NHx-ended nitrides, changing the nitride", "Core levels of the products of the adsorption of W(CO)6 on the metals, nitrides and oxides that meet in selective deposition, changing the surface", "Core levels of the products of the adsorption of W(CO)6 on β-Si₃N₄(0001), changing how the surface is ended"], "slab": "The slab was cut from the bulk crystal, with five atomic planes. Its lowest layers are held at the bulk's places, and their cut bonds are capped with H. Its top was annealed with the learned potential PET-MAD-S 1.6, and r²SCAN+rVV10 then chose among several forms. Here its cell has 45 Si, 69 N, 45 H, W, 6 C and 6 O in all, on 1.50 nm², which makes 0.67 of the added species per nm². The crystal's own narrow channels run straight through the slab, to its held back.", "definition": "A binding energy is the energy that takes one electron out of that atom's core shell, with the other electrons relaxed and the nuclei held, as in the main line of an X-ray photoelectron spectrum (XPS). It counts from the clean face's vacuum level, with the substrate's own lines held where they are on the clean face, as spectra are aligned in practice. A measured spectrum counts from the sample's Fermi level, and so lies several eV lower, so it's the distances between the lines here, the substrate's included, that compare with one. A shift is this line less the other, so that a positive one is a higher binding energy. Its initial-state part is the change in the depth of the shell's Kohn–Sham level without a hole, and its final-state part is the rest, which is negative where the hole is better screened. Satellites, multiplets and vibrations are left out.", "method": "Plane-wave PAW DFT in VASP 6.6.1, in r²SCAN, HSE06 and PBEsol, all on that one structure, with a cutoff of 450 eV, real-space projectors, Gaussian smearing of 0.05 eV, the Γ point, and the Coulomb kernel cut off across the vacuum. The PAW files are Si_GW, N_GW, H, W_sv_GW, C and O. Each energy is the difference of two self-consistent total energies, with and without the hole (ΔSCF). The hole is spherical and has no spin, and the rest of the core is frozen. The runs have no spin. The electron leaves the slab. Our own classical correction turns the thin slab, with a hole in every cell, into a thick solid with one hole. It treats the hole as a charge in a layered dielectric (after Komsa and Pasquarello, Phys. Rev. Lett. 110, 095505, 2013), whose permittivity is the slab's own answer to a field in r²SCAN. With a hole the bands' fillings are held, with few or no empty bands, so VASP's warnings of too few bands and of their order are expected. The energy is minimised until a step gains under 3 meV, or for at most 16 steps (twice, if those still gain over 30), in PBEsol from the ground state's orbitals, and then in each other functional from the last one's. That aims at the state which grows out of the ground state, though where the hole pulls an empty level down, electrons can drift into it. Charges are Bader's, from critic2, and count the hole's own. They're only a rough guide to a shift, since a hole makes its atom's basin swell, and the border between two atoms of one element moves easily. So a species' gain of Bader electrons overstates what the hole draws from the slab, most of all where its atom is bonded to the surface. A bond here is a distance within about 0.4 Å of the sum of two covalent radii.", "scale": "The calculation gives only differences, so each functional is made to match one measured line of each element, which no shift depends on: W 4f7/2 at 31.4 eV from the Fermi level in tungsten (as given by the X-Ray Data Booklet), with HSE06 made to match r²SCAN on a smaller cell of it; O 1s at 539.9 eV in H2O gas (as given by Ozaki et al., 2016); C 1s at 290.84 eV in CH4 gas (as given by Wang and Chong, 2025); Si 2p3/2 at 107.1 eV in SiH4 gas (our estimate from the 107.3 eV that Ozaki et al., 2016 give for Si 2p, which we take for the doublet's centre); N 1s at 405.52 eV in NH3 gas (as given by Jana and Herbert, 2023).", "known_errors": "Our lab check was on OH, water and small molecules on oxides, half of them on TiO₂. r²SCAN missed 14 measured shifts between two lines of one element in one sample by 0.30 eV on average, or 11% of their mean size (HSE06 by 0.31 eV and PBEsol by 0.29 eV), and by 1.1 at most, and had the right sign in 14 of the 14 of 0.2 eV or more. It missed 4 distances between lines of unlike elements by 0.34 eV on average, or 0.16% (HSE06 by 0.26 eV and PBEsol by 0.53 eV), and by 0.5 at most. That met our own marks. It had no case like this one, with such a species on this sort of substrate, so these values' errors may be larger. A transition metal's own line in a compound is less sure: r²SCAN missed 6 measured shifts of Ti, Cr, Fe and Co between gases by 0.45 eV on average, or 18% (HSE06 by 0.30 eV). The scale of W is set in a metallic crystal, and carries over to other materials less well. On such scales r²SCAN's binding energies of gases were off from measurements by -0.1 to +0.1 eV for Sn, -1.2 to -0.3 eV for Ti, -1.1 to -0.3 eV for Cr, +0.3 to +0.4 eV for Fe and +0.2 to +0.9 eV for Co (at most 0.3%), and no other element was tested. A distance between such a line and another element's has that error too, and shifts between like compounds should be surer. On the molecules by which we chose the PAW files, r²SCAN's shifts differed on average from those of all-electron PySCF, whose whole core relaxes, by 0.07 eV for W (1%; 4 molecules; 0.03 eV in the final-state part alone), 0.03 eV for O (2%; 8 molecules; 0.05 eV in the final-state part alone), 0.05 eV for C (1%; 10 molecules; 0.03 eV in the final-state part alone), 0.18 eV for Si (7%; 6 molecules; 0.11 eV in the final-state part alone) and 0.04 eV for N (1%; 8 molecules; 0.02 eV in the final-state part alone). In tests on a few insulators and semiconductors, a line moved by 0.03 eV on average and 0.16 at most with the holes twice as far apart, at the same coverage (21 holes, in PBEsol); by 0.03 eV on average and 0.10 at most with a thicker slab (9 holes, in PBEsol); by 0.01 eV on average and 0.08 at most with a finer k-mesh (15 holes, in PBEsol); by 0.03 eV on average and 0.13 at most with a cutoff of 600 eV and exact projectors (9 holes, in r²SCAN). Between our thin slabs of one compound, the distance of the substrate's own lines from each other varies by up to about 0.4 eV (0.7 in SrTiO₃). No shift of a surface species from a free molecule was checked against measurements, and such a one also has the error of the face's vacuum level. The lines are for this coverage, and include the field of the species in the other cells. In three PBEsol tests outside metals, a quarter of the coverage moved a line by 0.14 to 0.37 eV, or 14 to 27% of the species' change to the vacuum level. A line also depends on its structure: bonds 0.02 Å shorter moved one molecule's Hf 4f by 0.22 eV.", "substrate": {"about": "Its own lines are of a hole on one atom near the clean slab's middle, which is only 4 Å under its outermost atoms, moved by their initial-state shifts to the mean of that element's atoms there.", "binding_energy_eV": {"Si 2p3/2": {"r²SCAN": 104.67, "HSE06": 104.68, "PBEsol": 104.55}, "N 1s": {"r²SCAN": 400.42, "HSE06": 400.44, "PBEsol": 400.55}}, "standard_deviation_of_those_atoms'_levels_in_r²SCAN_eV": {"Si": 0.05, "N": 0.1}, "electronic_permittivity_in_the_slab's_middle_in_r²SCAN": 4.1, "change_of_the_vacuum_level_from_the_clean_face's_in_r²SCAN_eV": 1.32}, "lines": [{"line": "W 4f7/2", "atom": "W1", "which_is": "W in C6O6W, bonded to 6 C", "atoms_like_it_with_itself": 1, "bond_lengths_ang": {"C": [2.02, 2.02, 2.03, 2.04, 2.04, 2.23]}, "height_over_the_clean_face's_outermost_heavy_atom_ang": 2.9, "binding_energy_eV": {"r²SCAN": 35.39, "HSE06": 35.13, "PBEsol": 35.32}, "in_r²SCAN": {"bader_charge_without_and_with_the_hole_e": [1.57, 1.29], "species'_gain_of_bader_electrons_with_the_hole": 0.13, "correction_for_the_hole's_images_already_included_eV": 2.56}}, {"line": "O 1s", "atom": "O2", "which_is": "O in C6O6W, bonded to C, and to Si of the surface", "atoms_like_it_with_itself": 1, "bond_lengths_ang": {"C": [1.32], "surface Si": [1.71]}, "height_over_the_clean_face's_outermost_heavy_atom_ang": -0.1, "binding_energy_eV": {"r²SCAN": 536.47, "HSE06": 536.43, "PBEsol": 536.49}, "in_r²SCAN": {"bader_charge_without_and_with_the_hole_e": [-1.42, -0.84], "species'_gain_of_bader_electrons_with_the_hole": 0.25, "correction_for_the_hole's_images_already_included_eV": 2.3}}, {"line": "C 1s", "atom": "C3", "which_is": "C in C6O6W, bonded to O and W, and to N of the surface", "atoms_like_it_with_itself": 1, "bond_lengths_ang": {"O": [1.32], "W": [2.23], "surface N": [1.32]}, "height_over_the_clean_face's_outermost_heavy_atom_ang": 0.9, "doubt": "Its energy was slow to settle, probably as electrons drifted into a level that the hole pulls down. So every functional's value may include some or all of that transfer, and a measured line may be split, or lie higher. ", "binding_energy_eV": {"r²SCAN": 290.86, "HSE06": 291.16, "PBEsol": 290.82}, "in_r²SCAN": {"bader_charge_without_and_with_the_hole_e": [1.07, 0.13], "species'_gain_of_bader_electrons_with_the_hole": 0.92, "correction_for_the_hole's_images_already_included_eV": 2.41}}, {"line": "O 1s", "atom": "O4", "which_is": "O in C6O6W, bonded to C", "atoms_like_it_with_itself": 1, "bond_lengths_ang": {"C": [1.15]}, "height_over_the_clean_face's_outermost_heavy_atom_ang": 5.8, "binding_energy_eV": {"r²SCAN": 536.71, "HSE06": 536.68, "PBEsol": 536.72}, "in_r²SCAN": {"bader_charge_without_and_with_the_hole_e": [-1.16, -0.69], "species'_gain_of_bader_electrons_with_the_hole": 0.14, "correction_for_the_hole's_images_already_included_eV": 2.65}}, {"line": "O 1s", "atom": "O5", "which_is": "O in C6O6W, bonded to C", "atoms_like_it_with_itself": 4, "bond_lengths_ang": {"C": [1.15]}, "height_over_the_clean_face's_outermost_heavy_atom_ang": 4.3, "binding_energy_eV": {"r²SCAN": 537.23, "HSE06": 537.22, "PBEsol": 537.2}, "in_r²SCAN": {"bader_charge_without_and_with_the_hole_e": [-1.16, -0.69], "species'_gain_of_bader_electrons_with_the_hole": 0.11, "range_of_the_like_atoms'_initial-state_shifts_from_this_one_eV": [-0.09, 0.13], "correction_for_the_hole's_images_already_included_eV": 2.59}}, {"line": "C 1s", "atom": "C6", "which_is": "C in C6O6W, bonded to O and W", "atoms_like_it_with_itself": 5, "bond_lengths_ang": {"O": [1.15], "W": [2.04]}, "height_over_the_clean_face's_outermost_heavy_atom_ang": 3.8, "binding_energy_eV": {"r²SCAN": 290.78, "HSE06": 291.14, "PBEsol": 290.75}, "in_r²SCAN": {"bader_charge_without_and_with_the_hole_e": [0.83, 0.26], "species'_gain_of_bader_electrons_with_the_hole": 0.12, "range_of_the_like_atoms'_initial-state_shifts_from_this_one_eV": [-0.36, 0.11], "correction_for_the_hole's_images_already_included_eV": 2.57}}, {"line": "Si 2p3/2", "atom": "Si7", "which_is": "surface Si bonded to 3 N, and to O of the species", "atoms_like_it_with_itself": 1, "bond_lengths_ang": {"N": [1.7, 1.71, 1.71], "species O": [1.71]}, "height_over_the_clean_face's_outermost_heavy_atom_ang": -1.5, "binding_energy_eV": {"r²SCAN": 105.35, "HSE06": 105.38, "PBEsol": 105.19}, "shifts": [{"from": "the substrate's own line", "eV": {"r²SCAN": 0.68, "HSE06": 0.7, "PBEsol": 0.64}, "initial-state_part_in_r²SCAN_eV": 0.58, "final-state_part_in_r²SCAN_eV": 0.1}], "in_r²SCAN": {"bader_charge_without_and_with_the_hole_e": [3.11, 3.12], "correction_for_the_hole's_images_already_included_eV": 2.12}}, {"line": "N 1s", "atom": "N8", "which_is": "surface N bonded to 2 H, and to C of the species", "atoms_like_it_with_itself": 1, "bond_lengths_ang": {"H": [1.0, 1.01], "species C": [1.32]}, "hydrogen_bonds": ["accepted from N, 2.36 Å from the H"], "height_over_the_clean_face's_outermost_heavy_atom_ang": 0.7, "binding_energy_eV": {"r²SCAN": 403.73, "HSE06": 403.73, "PBEsol": 403.65}, "shifts": [{"from": "the substrate's own line", "eV": {"r²SCAN": 3.31, "HSE06": 3.3, "PBEsol": 3.1}, "initial-state_part_in_r²SCAN_eV": 2.73, "final-state_part_in_r²SCAN_eV": 0.58}], "in_r²SCAN": {"bader_charge_without_and_with_the_hole_e": [-1.35, -1.33], "correction_for_the_hole's_images_already_included_eV": 2.36}}], "agreement_of_the_functionals": {"shifts_whose_sign_they_agree_on": 2, "shifts_whose_sign_they_disagree_on": 0, "their_mean_span": "0.13 eV, or 7% of the shifts' mean size"}, "clean_face's_top_atoms'_binding_energies_in_r²SCAN_eV": ["N bonded to 2 H and Si, 0.0 Å deep: 402.16", "Si bonded to 4 N, 1.4 Å deep: 104.83", "N bonded to H and 2 Si, 1.5 Å deep: 400.95", "N bonded to 3 Si, 1.2 Å deep: 400.59", "Si bonded to 4 N, 2.9 Å deep: 104.71", "N bonded to 3 Si, 2.9 Å deep: 400.64"], "structure": {"about": "In Å, with z along the outward normal. The atoms with lines are numbered, and the rest of the species and the slab's nearest atoms follow.", "cell_ang": [[13.158, 0.0, 0.0], [-6.579, 11.395, 0.0], [0.0, 0.0, 25.0]], "atoms": ["W1 0.00 0.00 0.00", "O2 1.04 -0.06 -3.00", "C3 0.72 0.72 -1.98", "O4 -0.81 -0.92 2.92", "O5 1.92 2.13 1.39", "C6 1.25 1.35 0.88", "Si7 2.02 0.08 -4.39", "N8 0.89 2.01 -2.21", "C 1.51 -1.36 -0.13", "O 2.39 -2.09 -0.23", "C -1.42 -1.30 -0.65", "O -2.32 -2.00 -0.87", "C -0.53 -0.59 1.86", "C -1.47 1.39 -0.11", "O -2.32 2.16 -0.22", "H 0.62 2.67 -1.50", "H 1.09 2.37 -3.13", "N 3.06 -1.25 -4.20", "N 1.07 0.16 -5.81", "N 2.99 1.49 -4.38", "H 2.95 -3.13 -2.08", "H 3.77 1.40 -3.73", "H 0.30 -2.13 -3.65", "H -1.92 3.51 -2.10", "H 2.95 3.05 -2.69", "H -1.92 -4.06 -2.11", "H -0.55 4.15 -2.84", "H -3.59 0.74 -2.08", "H -1.47 0.63 -3.68", "H -3.92 -0.77 -2.71", "Si 2.02 0.15 -7.26", "N -1.13 1.25 -4.41", "H -2.82 -2.29 -3.71", "Si 2.41 -2.85 -4.34", "Si 4.77 -1.02 -4.33", "N 0.72 -2.62 -4.43", "N -1.34 -3.94 -2.93", "Si -0.65 0.36 -5.79", "N 3.07 4.02 -2.93"]}, "run_times": ["the ground state of a slab in VASP, in PBEsol and then r²SCAN and then HSE06, with its answer to a field (172 atoms): 1,682 s on 16 vCPUs (Intel Xeon).", "a core hole of a slab in VASP, in PBEsol and then r²SCAN and then HSE06, 8 runs (172 atoms): 1,109 to 2,073 s each on 16 vCPUs (AMD EPYC, Intel Xeon)."]}